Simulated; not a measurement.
{"formula": "Ba8ZnSn2", "space_group": "C2/m", "property": "magnetic ground state among collinear orders", "method": {"name": "r²SCAN", "program": "dft", "known_error": "On metals with no moment on V to Ni or in an f shell in our tests, it told rightly whether a magnet has a net moment or is an antiferromagnet in 4 of 7, gave moments to 7 of 18 that have no magnetic order, and made weak magnets' moments several times too large. Its competing phases and elements may have used any of our builds. Put on one zero, their energies agreed within 0.13 meV per atom in nine of ten, but about one magnetic run in fifty ended in another state."}, "notes": ["The moments are spins alone, and a site's is that within a sphere whose radius is about 0.4 of its atom's shortest bond.", "A label such as Ba1 counts that element's sites, in the structure's order.", "The values with spin–orbit coupling rest on a further run, with no atom moved and the spins started along c. All the others leave it out.", "r²SCAN can give a metal moments that are too large, or that the real one lacks, and can choose the wrong order."], "caution": "Some of these results are doubtful; see the notes after them.", "structure": {"cell": {"a": 21.744, "b": 5.883, "c": 8.126, "beta": 103.39}, "sites": [["Ba", "4i", 0.0918, 0, 0.4415], ["Ba", "4i", 0.1589, 0, 0.9581], ["Ba", "4i", 0.2898, 0, 0.6934], ["Ba", "4i", 0.4684, 0, 0.2041], ["Zn", "2a", 0, 0, 0], ["Sn", "4i", 0.3076, 0, 0.2753]], "relaxed_in": "r²SCAN", "starting_structure": "a calculated one from the Alexandria database"}, "values": {"magnetic_order": "antiferromagnetic", "kind_of_order_is_decided_in_this_method": true, "net_moment_μB_per_formula_unit": 0.0, "site_moments_μB": {"Ba1": [0.17, -0.17], "Ba3": [0.05, -0.05], "Ba4": [0.08, -0.08], "Zn": [0.26, -0.26]}, "with_spin_orbit": {"sizes_of_spin_moments_μB": {"Ba": {"from": 0.0, "to": 0.17}, "Zn": 0.27}}, "without_it_on_the_same_k_points": {"sizes_of_spin_moments_μB": {"Ba": {"from": 0.0, "to": 0.17}, "Zn": 0.27}}, "list_of_orders": [{"order": "the ground state's order (spins opposed in none of the Zn–Zn pairs at 8.13 Å and all at 11.29 Å)", "energy_meV_per_magnetic_atom": -3.9}, {"order": "parallel spins", "energy_meV_per_magnetic_atom": 0}, {"order": "spins opposed in all of the Zn–Zn pairs at 8.13 Å and none at 11.29 Å", "energy_meV_per_magnetic_atom": 126}, {"order": "spins opposed in all of the Zn–Zn pairs at 8.13 Å and all at 11.29 Å", "energy_meV_per_magnetic_atom": 137}]}, "ground_state": {"method": "r²SCAN", "program": "dft", "energy_above_hull_meV_per_atom": 42}, "notes_on_the_results": {"notes": ["By their coarse meshes of k-points, the list's energies can be several meV off.", "Spins are parallel out to 10.03 Å, and opposed in all of the Zn–Zn pairs at 11.26 Å and in none at 11.77 Å. The spins form alternating (100) layers, 10.6 Å apart.", "This is the lowest state found from eight collinear starts. The list's distances and energies, per Zn, are from rougher runs with fewer k-points, on the structure relaxed from parallel spins. With the two compared states relaxed and with the full k-points, this state lies 8.8 meV per Zn below parallel spins. The list leaves out the state without moments, which lies at +192."]}}